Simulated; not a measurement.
{"formula": "PdPt3Cu2", "space_group": "P-3m1", "property": "surface energy and work function", "of": {"face": "(1 0 -1 0)", "termination": "Pt (out of PtCu), with Cu (out of PtCu) at 0.79 Å and PdPt at 1.57 Å beneath it as cut"}, "method": {"name": "r²SCAN on a slab", "program": "dft", "known_error": "In our r²SCAN tests on four faces of Fe and Ni, work functions were 0.25 to 1.0 eV too low, and Fe's mean surface energy matched measurement; other magnets' are untested."}, "notes": ["The slab was started in the crystal's magnetic order, and no other was tried at the face.", "The surface stress is rough: in our test on one face of a metal, it went from 0.8 to 1.9 N/m with the mesh and the thickness.", "The moments are sizes, for each element's outermost atoms, however deep those lie. Each is within a sphere whose radius is about 0.4 of its atom's shortest bond, so a change in that bond at the face changes the value by that alone.", "The cut isn't flat, but goes round some atoms.", "The cut breaks 16.7 Pt–Pt (2.73 Å), 11.1 Cu–Cu (2.73 Å), 11.1 Pd–Pt (2.83 Å), 11.1 Pt–Cu (2.63 to 2.64 Å) and 5.6 Pd–Pd (2.73 Å) bonds per nm², for the two new faces together.", "The slab is bare and stoichiometric. A learned potential (PET-OMat) chose its cut and starting positions, from which r²SCAN relaxed it. A reconstruction may have been missed, and no other thickness was tried.", "The values leave out spin–orbit coupling."], "caution": "The crystal's structure or ground state is in some doubt; see the notes after the results.", "values": {"surface_energy_J_per_m2": 1.94, "work_function_eV": 5.24, "tensile_surface_stress_averaged_over_directions_N_per_m": 2.4, "outer_atoms_move_out_from_slab_middle_A": {"Pt": -0.25}, "moment_within_spheres_of_topmost_atoms_μB": {"Pd": 0.08}, "their_moment_within_spheres_in_the_crystal_μB": {"Pd": 0.34}}, "structure": {"cell": {"a": 2.727, "c": 13.155}, "sites": [["Pd", "1a", 0, 0, 0], ["Pt", "1b", 0, 0, 0.5], ["Pt", "2d", "1/3", "2/3", 0.1785], ["Cu", "2d", "1/3", "2/3", 0.6614]], "relaxed_in": "r²SCAN", "starting_structure": "a calculated one from the Open Quantum Materials Database", "slab": {"atoms": 30, "thickness_A": 11.8, "surface_cell": {"a": 2.73, "b": 13.16, "gamma": 90.0}}}, "ground_state": {"method": "r²SCAN", "program": "dft", "energy_above_hull_meV_per_atom": 7, "magnetic_order": "ferromagnetic", "kind_of_order_is_decided_in_this_method": false}, "notes_on_the_results": {"notes": ["Another cut of this face gives 1.97 J/m².", "The remaining notes are on the crystal's structure and ground state.", "The magnetic order is undecided, since the lowest states are too close to rank with confidence. DFT often gives a metal weak moments that the real one lacks, so this one's may not be real."]}, "run_times": {"this_property": ["The learned potential PET-OMat, first guess at the structure, which DFT may not use (6 atoms): 7 s on 4 vCPUs (AMD EPYC).", "The learned potential PET-OMat, screening and relaxations of candidate slabs, 3 runs (at most 96 atoms): from 33 s (1 face) to 3.0 min (14 faces) on 16 vCPUs, summing to 4.2 min.", "r²SCAN relaxation in a fixed cell, 7 runs (spin-polarised, cell with vacuum): from 10 s (6 atoms, 196 k-points, 3 steps) to 6.9 min (60 atoms, 28 k-points, 4 steps) on 16 vCPUs, summing to 18 min.", "r²SCAN single point, 3 runs (6 atoms): from 16 s (2,000 k-points) to 52 s (400 k-points, spin-polarised, cell with vacuum) on 4 vCPUs, summing to 98 s.", "r²SCAN single point, 8 runs (spin-polarised): from 19 s (6 atoms, 2,000 k-points) to 8.9 min (60 atoms, 60 k-points, cell with vacuum) on 16 vCPUs, summing to 25 min.", "Together these used 13 vCPU-hours.", "These runs were for 5 cuts of its faces together."]}}